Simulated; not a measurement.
{"formula": "SrRu2As2", "space_group": "I4/mmm", "property": "surface energy and work function", "of": {"face": "(1 0 1)", "termination": "As, with Ru at 0.42 Å beneath it as cut"}, "method": {"name": "r²SCAN on a slab", "program": "dft", "known_error": "In our r²SCAN tests, work functions were 0.2 eV too low on average and up to 0.7 (37 faces of 16 crystals), and five elements' mean surface energies within 21% of measurement; compounds' are untested."}, "notes": ["The surface stress is rough: in our test on one face of a metal, it went from 0.8 to 1.9 N/m with the mesh and the thickness.", "The cut breaks 15.7 Sr–As (3.37 Å), 7.9 Ru–As (2.41 Å) and 7.9 Ru–Ru (2.95 Å) bonds per nm², for the two new faces together.", "The slab is bare and stoichiometric. A learned potential (PET-OMat) chose its cut and starting positions, from which r²SCAN relaxed it. A reconstruction may have been missed, and no other thickness was tried."], "structure": {"cell": {"a": 4.165, "c": 11.463}, "sites": [["Sr", "2a", 0, 0, 0], ["Ru", "4d", 0, 0.5, 0.25], ["As", "4e", 0, 0, 0.3565]], "relaxed_in": "r²SCAN", "starting_structure": "a calculated one from the Materials Project", "slab": {"atoms": 20, "thickness_A": 15.7, "surface_cell": {"a": 4.17, "b": 6.44, "gamma": 108.9}}}, "values": {"surface_energy_J_per_m2": 1.37, "work_function_eV": 4.38, "tensile_surface_stress_averaged_over_directions_N_per_m": 1.3, "outer_atoms_move_out_from_slab_middle_A": {"As": 0.01}}, "ground_state": {"method": "r²SCAN", "program": "dft", "energy_above_hull_meV_per_atom": 0, "magnetic_order": "none"}, "run_times": {"this_property": ["The learned potential PET-OMat, first guess at the structure, which DFT may not use (5 atoms): 7 s on 4 vCPUs (AMD EPYC).", "The learned potential PET-OMat, screening and relaxations of candidate slabs, 3 runs (at most 112 atoms): from 28 s (1 face) to 1.8 min (12 faces) on 16 vCPUs (AMD EPYC), summing to 3.2 min.", "r²SCAN relaxation in a fixed cell (30 atoms, 49 k-points, cell with vacuum, 5 steps): 95 s on 4 vCPUs (AMD EPYC 9R45).", "r²SCAN relaxation in a fixed cell, 2 runs (cell with vacuum): 26 s (20 atoms, 81 k-points, 5 steps) and 1.9 min (30 atoms, 45 k-points, 6 steps) on 16 vCPUs.", "r²SCAN single point, 4 runs: from 54 s (5 atoms, 2,873 k-points) to 5.3 min (30 atoms, 100 k-points, cell with vacuum) on 4 vCPUs (Intel Xeon), summing to 8.8 min.", "r²SCAN single point, 2 runs (cell with vacuum): 22 s (20 atoms, 169 k-points) and 49 s (30 atoms, 91 k-points) on 16 vCPUs (AMD EPYC).", "Together these used 2.5 vCPU-hours.", "These runs were for 3 cuts of its faces together."]}}